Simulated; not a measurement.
{"material": "amorphous SiO₂/largely crystalline HfO₂ with an oxide layer of 75% Ba and 25% Sc", "family": "dipole layers between amorphous silica and largely crystalline hafnia", "design": {"dopant": "Ba", "codopant": "Sc", "share": 25}, "added_cations_1e14_per_cm2": {"Ba": 5.44, "Sc": 1.81}, "method": "Learned potentials made this structure. NEP89 quenched the two films, and PET-MAD relaxed them, and then, with every mass set to 25 u, melted the middle of the stack at 5000 K, held it at 3200 K for 4.5 ps, cooled it to 1400 K in 9 ps and then to 100 K, and relaxed it. r²SCAN at 500 eV (PAW, Γ point, dipole correction) then relaxed it for up to 12 steps, towards 0.12 eV/Å. Atoms tagged 0 stayed where the potentials put them, and those tagged 2 moved as one body. The undoped stacks' and crystalline oxides' values were calculated beforehand in the DFT code, with the same PAW files. A threshold shift is the vacuum step of a blank, which is the same stack with a layer of HfO₂, less this stack's.", "check_against_measurements": "This method missed its check: for six elements, differences between mean shifts were 0.32 V off, where 0.25 was allowed and predicting no change gives 0.44. That supports a large change's direction, and not its size. The other quantities are unchecked. No measured shift was compared for Ba. Measured with Sc alone, in other stacks: −0.05 V for a whole film of its oxide, with fixed charge taken out (Adachi et al., ECS Transactions 11(4), 157, 2007).", "limits": "There is no silicon channel, gate metal or fixed charge, and the layer was put at the interface by hand. The potentials have no explicit long-range electrostatics. PET-MAD's energies favour large dipoles more than r²SCAN's do, so it probably exaggerates differences between layers. The slab's free faces can set its gap. The melt's height is fixed by an assumed volume for each oxide, which the added thickness mostly repeats.", "note": "This is one small glass. Its step scatters from glass to glass by 0.6 to 1.2 V, depending on the layer, so only the mean of many is a prediction. A state's shares are as the DFT code divides it among the atoms, and another division would give other shares.", "zero_of_the_shifts": "The blank only adds HfO₂ to HfO₂, which should shift nothing, yet its vacuum step lies 0.26 ± 0.05 V from that of the stack with no layer, for an unknown cause. So the zero of these shifts is unsure by about that much, and those from the blank were mostly more negative than the measured ones.", "threshold_shift_of_all_cells_V": {"mean": -1.13, "standard_error": 0.088, "cells": 126, "mean_from_the_stack_with_no_layer": -0.873}, "r2SCAN": {"vacuum_step_hafnia_less_silica_eV": -0.692, "slab_gap_eV": 4.146, "highest_filled_state_shares": {"O": 0.95, "Si": 0.0, "Hf": 0.04, "Ba": 0.0, "Sc": 0.0}, "lowest_empty_state_shares": {"O": 0.45, "Si": 0.01, "Hf": 0.52, "Ba": 0.02, "Sc": 0.01}, "threshold_shift_V": -1.099, "largest_force_left_eV_per_angstrom": 0.115, "dopants": {"Ba": {"effective_coordination_number": 6.0, "oxygen_bond_angstrom": 2.735, "share_of_its_oxygens_on_Si": 0.5, "share_of_its_oxygens_on_Hf": 0.71}, "Sc": {"effective_coordination_number": 4.3, "oxygen_bond_angstrom": 2.021, "share_of_its_oxygens_on_Si": 0.67, "share_of_its_oxygens_on_Hf": 0.44}}, "Si_O_Si_bridges": 40, "oxygens_on_one_Si": 16, "O_O_bonds": 0}, "structure_from_the_learned_potentials": {"cell_angstrom": [10.5, 10.5, 29.0], "elements": "O O Si O Si O Si O O O O Si O Si O O Si O O O O O O Si O O O O Si O O O Si Si Si O O Si O O Si O Si O O Si Si O O Si O Si Si O Si Si O O O O O O O O O O O Si O O Si Si Hf O O Hf O Hf Hf O O O O O O Hf O Hf O O O O O Hf Hf O Hf Hf O O Hf Hf O O Hf Hf Hf O O Hf O Hf O O O O O O Hf Hf O O O Hf O Hf O O O O O O O O O O O O Hf O O O Hf Hf O Ba O O O Ba O O O O Ba Sc O Ba Ba Ba Sc", "tags": "11100011000100101010111111001111011110100100110001010000101110011011010122222211221222221121222212211121121121211122221212121121112111112112112111111111111111111", "positions_angstrom": [[6.732, 3.237, 10.31], [3.467, 6.458, 9.222], [8.356, 7.895, 11.28], [10.055, 2.446, 8.8], [4.059, 4.326, 5.85], [10.076, 6.903, 7.642], [2.875, 7.823, 9.923], [5.378, 1.901, 12.565], [9.13, 8.247, 5.763], [6.52, 6.773, 7.605], [8.006, 0.011, 5.695], [4.261, 0.955, 11.806], [5.602, 4.932, 5.784], [1.937, 6.441, 5.542], [1.27, 7.608, 9.586], [5.473, 0.71, 6.433], [5.537, 4.415, 10.638], [7.048, 4.171, 7.837], [5.031, 7.971, 16.404], [9.766, 10.467, 7.548], [8.881, 0.606, 10.086], [4.448, 9.988, 12.397], [3.203, 9.325, 9.276], [3.119, 0.458, 9.18], [4.132, 4.109, 9.844], [9.422, 6.82, 11.794], [3.003, 5.303, 5.004], [2.064, 6.485, 7.168], [9.095, 0.412, 11.663], [6.957, 7.664, 12.085], [1.483, 4.48, 9.081], [5.32, 4.802, 12.147], [3.913, 1.186, 6.277], [5.992, 6.819, 15.796], [7.578, 4.322, 9.383], [5.569, 8.184, 9.723], [3.152, 7.729, 11.496], [9.46, 9.825, 6.058], [6.644, 5.542, 10.008], [7.665, 1.368, 7.89], [1.809, 9.397, 5.8], [8.132, 7.958, 9.646], [6.841, 5.403, 6.782], [6.835, 9.361, 7.809], [8.96, 9.327, 11.944], [0.14, 3.695, 9.638], [6.793, 7.977, 8.664], [0.389, 10.054, 5.274], [3.007, 0.001, 5.567], [1.399, 1.765, 15.855], [3.948, 2.685, 5.558], [3.101, 4.912, 8.835], [1.074, 7.456, 8.003], [0.328, 6.162, 5.237], [9.141, 1.09, 8.564], [9.542, 6.713, 6.115], [3.012, 2.013, 15.81], [3.537, 4.511, 7.331], [1.113, 2.738, 17.207], [7.008, 2.89, 14.491], [9.185, 4.52, 9.742], [3.166, 1.264, 7.722], [1.465, 8.93, 7.362], [0.678, 3.088, 11.076], [1.724, 0.922, 9.91], [2.218, 7.992, 5.038], [0.165, 0.74, 12.071], [6.717, 1.578, 13.533], [8.254, 5.712, 6.002], [4.312, 1.007, 10.176], [6.946, 0.243, 6.939], [1.339, 1.609, 11.335], [9.839, 8.803, 23.558], [2.835, 2.305, 21.99], [8.084, 4.709, 23.985], [8.088, 0.895, 22.47], [9.833, 2.308, 21.987], [4.586, 0.895, 22.473], [3.272, 6.72, 16.356], [4.976, 3.59, 16.418], [2.836, 7.553, 21.973], [1.087, 9.947, 23.99], [8.073, 1.197, 20.2], [8.09, 9.952, 23.991], [9.837, 5.026, 22.17], [6.338, 8.804, 23.562], [6.336, 10.28, 22.181], [1.089, 6.141, 22.453], [0.969, 0.216, 15.694], [2.159, 7.36, 17.948], [4.584, 9.951, 23.996], [8.346, 8.989, 20.059], [9.842, 7.554, 21.97], [2.838, 3.559, 23.571], [6.336, 3.562, 23.566], [8.085, 2.266, 23.942], [2.786, 6.277, 19.516], [9.835, 3.56, 23.569], [9.838, 10.28, 22.175], [6.368, 7.81, 18.777], [3.111, 0.274, 19.539], [8.91, 6.524, 16.283], [4.588, 2.264, 23.946], [10.113, 5.893, 14.824], [6.354, 1.946, 19.389], [1.087, 0.894, 22.469], [3.256, 3.483, 17.502], [0.879, 6.244, 20.357], [1.087, 7.505, 23.929], [5.9, 8.894, 20.279], [1.087, 4.703, 23.987], [9.593, 7.307, 19.818], [8.839, 4.222, 16.422], [4.03, 2.063, 18.756], [6.337, 5.027, 22.165], [8.09, 7.511, 23.924], [6.332, 2.306, 21.986], [2.839, 5.024, 22.173], [1.012, 9.101, 17.165], [8.088, 6.144, 22.451], [4.212, 5.651, 17.962], [4.588, 4.708, 23.987], [7.951, 6.089, 20.311], [2.837, 8.802, 23.561], [0.343, 8.767, 19.166], [6.906, 3.461, 16.609], [1.083, 2.26, 23.943], [6.939, 1.638, 17.508], [9.594, 6.248, 18.131], [5.168, 0.479, 20.241], [6.339, 7.557, 21.972], [9.828, 8.322, 16.244], [1.164, 0.738, 20.283], [2.618, 10.218, 17.784], [9.949, 0.249, 17.84], [3.968, 8.902, 19.898], [4.59, 7.51, 23.924], [4.864, 6.013, 14.95], [6.186, 5.867, 19.046], [2.837, 10.278, 22.177], [2.188, 8.197, 15.523], [4.683, 6.161, 20.374], [4.587, 6.143, 22.452], [9.763, 10.437, 19.7], [2.269, 4.427, 19.043], [3.831, 3.842, 13.962], [6.66, 3.853, 18.822], [2.304, 4.96, 15.982], [6.76, 5.803, 16.933], [7.813, 5.248, 13.001], [0.651, 2.664, 14.692], [8.074, 1.293, 12.588], [2.752, 1.629, 12.203], [6.435, 0.323, 14.455], [8.64, 0.075, 15.739], [5.157, 8.264, 11.59], [7.369, 7.245, 15.052], [4.124, 10.197, 15.397], [0.743, 7.852, 13.255], [10.358, 3.734, 19.544], [0.317, 4.242, 15.778]]}, "structure_after_r2SCAN": {"cell_angstrom": [10.5, 10.5, 29.0], "elements": "O O Si O Si O Si O O O O Si O Si O O Si O O O O O O Si O O O O Si O O O Si Si Si O O Si O O Si O Si O O Si Si O O Si O Si Si O Si Si O O O O O O O O O O O Si O O Si Si Hf O O Hf O Hf Hf O O O O O O Hf O Hf O O O O O Hf Hf O Hf Hf O O Hf Hf O O Hf Hf Hf O O Hf O Hf O O O O O O Hf Hf O O O Hf O Hf O O O O O O O O O O O O Hf O O O Hf Hf O Ba O O O Ba O O O O Ba Sc O Ba Ba Ba Sc", "tags": "11100011000100101010111111001111011110100100110001010000101110011011010122222211221222221121222212211121121121211122221212121121112111112112112111111111111111111", "positions_angstrom": [[6.77, 3.204, 10.283], [3.487, 6.422, 9.214], [8.403, 7.831, 11.239], [10.055, 2.446, 8.8], [4.059, 4.326, 5.85], [10.076, 6.903, 7.642], [2.907, 7.798, 9.898], [5.455, 1.808, 12.46], [9.13, 8.247, 5.763], [6.52, 6.773, 7.605], [8.006, 0.011, 5.695], [4.31, 0.869, 11.747], [5.602, 4.932, 5.784], [1.937, 6.441, 5.542], [1.296, 7.588, 9.581], [5.473, 0.71, 6.433], [5.567, 4.373, 10.603], [7.048, 4.171, 7.837], [5.155, 7.773, 16.28], [9.766, 10.467, 7.548], [8.919, 0.538, 10.052], [4.49, 9.907, 12.345], [3.22, 9.292, 9.236], [3.136, 0.424, 9.156], [4.16, 4.061, 9.816], [9.469, 6.74, 11.693], [3.003, 5.303, 5.004], [2.064, 6.485, 7.168], [9.168, 0.327, 11.616], [7.017, 7.594, 12.052], [1.502, 4.452, 9.085], [5.354, 4.767, 12.105], [3.913, 1.186, 6.277], [6.114, 6.634, 15.651], [7.604, 4.306, 9.372], [5.568, 8.157, 9.722], [3.173, 7.688, 11.469], [9.46, 9.825, 6.058], [6.663, 5.516, 9.991], [7.665, 1.368, 7.89], [1.809, 9.397, 5.8], [8.144, 7.943, 9.612], [6.841, 5.403, 6.782], [6.835, 9.361, 7.809], [9.02, 9.25, 11.906], [0.161, 3.675, 9.649], [6.793, 7.977, 8.664], [0.389, 10.054, 5.274], [3.007, 0.001, 5.567], [1.507, 1.565, 15.644], [3.948, 2.685, 5.558], [3.116, 4.882, 8.842], [1.074, 7.456, 8.003], [0.328, 6.162, 5.237], [9.141, 1.09, 8.564], [9.542, 6.713, 6.115], [3.122, 1.813, 15.645], [3.537, 4.511, 7.331], [1.192, 2.539, 16.984], [7.078, 2.79, 14.356], [9.205, 4.501, 9.747], [3.166, 1.264, 7.722], [1.465, 8.93, 7.362], [0.706, 3.042, 11.074], [1.747, 0.9, 9.878], [2.218, 7.992, 5.038], [0.229, 0.654, 12.02], [6.786, 1.476, 13.427], [8.254, 5.712, 6.002], [4.354, 0.947, 10.124], [6.946, 0.243, 6.939], [1.383, 1.561, 11.319], [9.973, 8.588, 23.35], [2.969, 2.091, 21.781], [8.218, 4.495, 23.777], [8.222, 0.681, 22.262], [9.967, 2.093, 21.778], [4.72, 0.681, 22.265], [3.39, 6.531, 16.205], [5.091, 3.392, 16.273], [2.969, 7.339, 21.765], [1.221, 9.733, 23.782], [8.215, 1.006, 19.992], [8.224, 9.737, 23.782], [9.971, 4.812, 21.962], [6.472, 8.59, 23.354], [6.47, 10.066, 21.972], [1.222, 5.927, 22.245], [1.087, 0.014, 15.487], [2.279, 7.162, 17.786], [4.718, 9.736, 23.787], [8.463, 8.798, 19.881], [9.976, 7.339, 21.762], [2.971, 3.344, 23.363], [6.47, 3.348, 23.358], [8.219, 2.051, 23.734], [2.906, 6.049, 19.335], [9.969, 3.345, 23.36], [9.972, 10.066, 21.966], [6.531, 7.592, 18.586], [3.25, 0.063, 19.374], [9.046, 6.319, 16.096], [4.722, 2.049, 23.738], [10.224, 5.694, 14.62], [6.491, 1.756, 19.214], [1.221, 0.68, 22.26], [3.353, 3.272, 17.332], [0.997, 6.042, 20.154], [1.221, 7.291, 23.72], [6.086, 8.703, 20.079], [1.221, 4.489, 23.778], [9.724, 7.108, 19.626], [8.969, 4.031, 16.247], [4.127, 1.856, 18.576], [6.471, 4.812, 21.957], [8.224, 7.297, 23.716], [6.466, 2.092, 21.778], [2.973, 4.809, 21.964], [1.137, 8.906, 16.992], [8.222, 5.93, 22.243], [4.317, 5.439, 17.791], [4.722, 4.494, 23.778], [8.093, 5.871, 20.108], [2.97, 8.588, 23.352], [0.449, 8.566, 18.97], [7.02, 3.277, 16.454], [1.216, 2.046, 23.735], [7.061, 1.442, 17.33], [9.735, 6.061, 17.931], [5.322, 0.282, 20.033], [6.473, 7.342, 21.764], [9.985, 8.107, 16.01], [1.291, 0.518, 20.087], [2.726, 10.021, 17.626], [10.084, 0.042, 17.638], [4.147, 8.7, 19.694], [4.724, 7.296, 23.716], [4.995, 5.848, 14.785], [6.312, 5.658, 18.87], [2.971, 10.064, 21.969], [2.34, 8.018, 15.367], [4.812, 5.926, 20.18], [4.721, 5.928, 22.243], [9.894, 10.246, 19.502], [2.359, 4.205, 18.859], [3.901, 3.685, 13.856], [6.818, 3.66, 18.653], [2.412, 4.776, 15.82], [6.874, 5.588, 16.756], [7.9, 5.112, 12.875], [0.812, 2.474, 14.46], [8.151, 1.227, 12.505], [2.813, 1.555, 12.151], [6.516, 0.204, 14.324], [8.706, -0.185, 15.588], [5.197, 8.152, 11.605], [7.49, 7.089, 14.922], [4.25, 10.018, 15.317], [0.79, 7.775, 13.21], [10.411, 3.555, 19.315], [0.434, 4.037, 15.568]]}, "run_times": ["melt and quench of 2 cells with the learned potential PET-MAD, 64 runs (161 atoms): 2,143 to 4,355 s each on 4 vCPUs (AMD EPYC, Intel Xeon).", "r²SCAN relaxation, 127 runs (161 atoms): 105 to 1,159 s each on 16 vCPUs (AMD EPYC, Intel Xeon).", "HSE06 single point, 4 runs (161 atoms): 403 to 1,160 s each on 16 vCPUs (AMD EPYC, Intel Xeon)."]}